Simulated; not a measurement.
{"formula": "MnCu4In", "space_group": "P6_3mc", "property": "magnetic moments under pressure", "method": {"name": "r²SCAN, from cells of slightly less and more volume with the shape and atoms relaxed, at 0 K", "program": "dft", "known_error": "In our tests of r²SCAN on three strongly magnetic metals, the net moment's fall with pressure was within 12% of the measured one in two of them, but three times too small in YFe₂, and in 29 crystals whose d ln m/d ln V was 1 or more, another meta-GGA found no magnetic order in half, and typically differed by a factor of two in the rest."}, "notes": ["The remaining notes are on the crystal's structure and ground state.", "r²SCAN can give a metal moments that are too large, or that the real one lacks, and can choose the wrong order."], "structure": {"cell": {"a": 4.91, "c": 7.886}, "sites": [["Mn", "2b", "1/3", "2/3", 0], ["Cu", "2a", 0, 0, 0.0642], ["Cu", "6c", 0.1694, 0.8306, 0.3143], ["In", "2b", "1/3", "2/3", 0.6263]], "relaxed_in": "r²SCAN", "starting_structure": "a calculated one from the Materials Project"}, "values": {"log_moment_slope_with_log_volume": 0.24, "hydrostatic_bulk_modulus_GPa": 127}, "ground_state": {"method": "r²SCAN", "program": "dft", "energy_above_hull_meV_per_atom": 0, "magnetic_order": "ferromagnetic"}, "notes_on_the_results": {"notes": ["With 2% less and more volume (steps of 0.02 in ln V), and the shape and atoms relaxed, in the same magnetic order, the pressure changes by +2.67 and −2.42 GPa, which is a bulk modulus of 127 GPa. Each 1% of volume changes a by 0.34% and c by 0.31%.", "The integral of the spin density's size, which is 0.81 μB per atom, changes by −0.48% when squeezed and by +0.47% when stretched, so d ln m/d ln V is 0.24. The net moment changes by −0.010 and +0.009 μB per formula unit."]}, "run_times": {"this_property": ["r²SCAN relaxation in a fixed cell, 5 runs (12 atoms, 700 k-points, spin-polarised): from 27 s (1 step) to 54 s (4 steps) on 16 vCPUs (AMD EPYC), summing to 3.1 min."]}}